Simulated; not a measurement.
{"material": "amorphous SiO₂/largely crystalline HfO₂ with an oxide layer of 50% Sn and 50% Te", "family": "dipole layers between amorphous silica and largely crystalline hafnia", "design": {"dopant": "Sn", "codopant": "Te", "share": 50}, "added_cations_1e14_per_cm2": {"Sn": 3.63, "Te": 3.63}, "method": "Learned potentials made this structure. NEP89 quenched the two films, and PET-MAD relaxed them, and then, with every mass set to 25 u, melted the middle of the stack at 5000 K, held it at 3200 K for 4.5 ps, cooled it to 1400 K in 9 ps and then to 100 K, and relaxed it. r²SCAN at 500 eV (PAW, Γ point, dipole correction) then relaxed it for up to 12 steps, towards 0.12 eV/Å. Atoms tagged 0 stayed where the potentials put them, and those tagged 2 moved as one body. The undoped stacks' and crystalline oxides' values were calculated beforehand in the DFT code, with the same PAW files. A threshold shift is the vacuum step of a blank, which is the same stack with a layer of HfO₂, less this stack's.", "check_against_measurements": "This method missed its check: for six elements, differences between mean shifts were 0.32 V off, where 0.25 was allowed and predicting no change gives 0.44. That supports a large change's direction, and not its size. The other quantities are unchecked. No measured shift was compared for Sn. No measured shift was compared for Te.", "limits": "There is no silicon channel, gate metal or fixed charge, and the layer was put at the interface by hand. The potentials have no explicit long-range electrostatics. PET-MAD's energies favour large dipoles more than r²SCAN's do, so it probably exaggerates differences between layers. The slab's free faces can set its gap. The melt's height is fixed by an assumed volume for each oxide, which the added thickness mostly repeats.", "note": "This is one small glass. Its step scatters from glass to glass by 0.6 to 1.2 V, depending on the layer, so only the mean of many is a prediction. A state's shares are as the DFT code divides it among the atoms, and another division would give other shares.", "zero_of_the_shifts": "The blank only adds HfO₂ to HfO₂, which should shift nothing, yet its vacuum step lies 0.26 ± 0.05 V from that of the stack with no layer, for an unknown cause. So the zero of these shifts is unsure by about that much, and those from the blank were mostly more negative than the measured ones.", "threshold_shift_of_all_cells_V": {"mean": -0.39, "standard_error": 0.078, "cells": 126, "mean_from_the_stack_with_no_layer": -0.134}, "r2SCAN": {"vacuum_step_hafnia_less_silica_eV": -0.871, "slab_gap_eV": 2.952, "highest_filled_state_shares": {"Si": 0.0, "O": 0.78, "Hf": 0.04, "Sn": 0.01, "Te": 0.17}, "lowest_empty_state_shares": {"Si": 0.0, "O": 0.45, "Hf": 0.04, "Sn": 0.02, "Te": 0.48}, "threshold_shift_V": -1.222, "largest_force_left_eV_per_angstrom": 0.119, "dopants": {"Sn": {"effective_coordination_number": 4.85, "oxygen_bond_angstrom": 2.014, "share_of_its_oxygens_on_Si": 0.35, "share_of_its_oxygens_on_Hf": 0.41}, "Te": {"effective_coordination_number": 3.54, "oxygen_bond_angstrom": 1.974, "share_of_its_oxygens_on_Si": 0.0, "share_of_its_oxygens_on_Hf": 0.69}}, "Si_O_Si_bridges": 44, "oxygens_on_one_Si": 7, "O_O_bonds": 0}, "structure_from_the_learned_potentials": {"cell_angstrom": [10.5, 10.5, 30.0], "elements": "Si O Si Si Si O O O O Si O O Si O O O O O Si O O Si O O Si Si O Si O Si O O O O Si O O Si O Si O O O Si Si O Si Si Si O Si O O O Si O O O O O O O O Si O O O O O Si O O O Hf Hf Hf Hf Hf Hf O Hf O Hf O O O O O Hf Hf O O O O Hf O O O Hf O O O O O Hf O O O O Hf Hf Hf Hf O O O O O O O O Hf O Hf O O O Hf O O O O Hf O O O O Hf O Hf O O Hf O Sn O Te O Sn O O O O Te O O O O Sn O O Sn O O O Te Te O", "tags": "111101100011101111100011001001100010010001111001001111000110010000110111121221211111212122211222211112121211212212112211112112211122112222221222111111111111111111111111", "positions_angstrom": [[8.856, 9.12, 13.358], [8.875, 10.168, 12.109], [4.622, 7.899, 9.99], [0.503, 7.717, 9.955], [8.864, 7.868, 6.537], [10.082, 2.036, 12.042], [0.77, 6.242, 10.599], [5.533, 2.681, 6.874], [7.373, 4.471, 6.234], [2.384, 2.802, 9.09], [2.554, 9.621, 13.097], [9.319, 3.977, 10.519], [5.329, 4.615, 11.991], [10.433, 10.126, 8.765], [3.981, 9.378, 9.819], [8.743, 1.202, 9.967], [9.36, 7.91, 10.114], [3.223, 1.605, 9.86], [7.862, 7.435, 9.539], [9.747, 3.645, 5.585], [7.304, 3.575, 8.678], [9.928, 2.061, 5.966], [1.141, 8.758, 11.042], [10.496, 8.772, 13.498], [4.35, 5.27, 8.994], [6.373, 3.944, 7.385], [1.932, 6.95, 12.807], [0.784, 9.171, 7.753], [3.167, 4.187, 8.875], [0.728, 5.81, 12.178], [5.42, 1.071, 17.249], [6.188, 0.344, 5.856], [8.029, 0.079, 7.701], [1.421, 7.861, 8.438], [0.134, 3.28, 11.163], [2.064, 2.247, 7.626], [4.922, 0.519, 8.208], [5.838, 1.561, 12.143], [10.311, 8.581, 6.616], [8.949, 4.845, 6.367], [3.718, 6.763, 9.074], [3.333, 0.497, 15.53], [6.714, 5.194, 12.534], [8.513, 4.525, 9.238], [4.37, 0.461, 9.693], [1.906, 10.106, 7.07], [2.13, 1.106, 6.493], [8.765, 1.162, 11.585], [5.07, 1.144, 6.708], [5.334, 5.141, 7.726], [3.695, 6.873, 12.862], [4.28, 7.555, 11.539], [5.54, 0.837, 10.727], [7.798, 5.855, 9.79], [7.746, 10.481, 6.095], [3.649, 1.097, 5.91], [9.071, 6.394, 5.862], [5.117, 4.946, 10.405], [5.132, 3.022, 12.245], [9.815, 1.931, 7.594], [0.899, 1.515, 5.495], [4.154, 7.701, 14.152], [9.45, 4.824, 7.924], [9.256, 0.728, 8.533], [8.181, 7.773, 8.022], [7.981, 8.925, 5.655], [4.975, 9.885, 19.236], [7.44, 1.847, 12.198], [8.751, 1.072, 5.378], [1.348, 8.708, 12.646], [6.288, 7.926, 9.83], [1.025, 2.888, 9.904], [1.884, 6.201, 20.932], [7.088, 9.182, 24.193], [10.432, 0.147, 20.507], [8.838, 6.598, 23.094], [5.335, 1.346, 23.091], [3.586, 0.589, 20.268], [5.335, 6.596, 23.095], [1.778, 6.277, 17.233], [7.188, 5.175, 20.43], [2.898, 8.656, 20.035], [8.665, 2.429, 19.122], [7.623, 6.064, 18.58], [1.834, 10.477, 24.562], [8.736, 6.475, 20.96], [0.09, 5.19, 22.615], [1.311, 4.034, 19.602], [0.087, 9.185, 24.194], [1.835, 6.596, 23.098], [0.083, 10.439, 22.61], [0.381, 9.476, 18.902], [8.837, 3.492, 17.268], [3.584, 10.434, 22.607], [0.086, 3.933, 24.196], [7.087, 2.459, 22.804], [1.834, 2.783, 24.619], [5.431, 6.236, 20.842], [8.62, 7.907, 19.113], [8.172, 8.916, 17.535], [1.767, 1.003, 21.009], [8.837, 8.034, 24.621], [1.924, 9.232, 16.929], [5.335, 10.475, 24.564], [6.974, 10.334, 20.375], [0.087, 7.715, 22.804], [9.027, 4.041, 20.293], [1.066, 4.224, 12.125], [8.834, 10.476, 24.568], [4.711, 7.805, 19.629], [8.837, 1.347, 23.093], [3.586, 9.182, 24.192], [0.055, 5.438, 20.439], [1.836, 8.036, 24.622], [6.68, 8.346, 19.901], [5.528, 9.496, 15.822], [7.088, 10.432, 22.608], [3.585, 7.709, 22.806], [8.863, 9.32, 20.544], [10.485, 1.531, 18.99], [7.576, 6.73, 15.534], [0.857, 0.455, 17.425], [0.086, 2.467, 22.801], [7.389, 10.36, 16.388], [3.808, 5.378, 18.781], [7.087, 7.709, 22.804], [8.833, 5.225, 24.565], [4.058, 9.986, 17.267], [8.75, 1.302, 20.952], [2.256, 4.564, 15.231], [5.336, 2.783, 24.618], [3.582, 5.182, 22.612], [1.741, 7.951, 18.468], [5.824, 4.329, 16.86], [7.084, 5.183, 22.61], [3.585, 2.46, 22.804], [5.334, 5.224, 24.568], [3.585, 3.931, 24.195], [8.838, 2.784, 24.621], [1.833, 1.348, 23.09], [5.431, 1.053, 21.036], [5.336, 8.034, 24.618], [7.086, 3.931, 24.193], [1.836, 5.226, 24.574], [4.256, 9.736, 14.216], [9.473, 0.822, 16.637], [9.069, 2.513, 15.504], [3.508, 3.301, 16.932], [5.28, 2.835, 18.059], [5.324, 0.576, 13.297], [4.077, 5.312, 12.835], [2.746, 0.659, 18.381], [6.724, 3.46, 19.383], [3.047, 4.407, 20.292], [8.271, 9.771, 14.695], [9.936, 5.973, 13.052], [10.463, 6.902, 19.025], [7.353, 1.816, 15.587], [8.042, 6.051, 13.711], [7.507, 0.831, 18.717], [1.218, 2.048, 16.105], [7.578, 5.171, 16.731], [7.99, 7.851, 12.879], [8.291, 4.341, 14.936], [4.006, 7.889, 17.783], [2.768, 2.612, 15.242], [3.345, 5.474, 16.635], [3.931, 2.634, 19.574]]}, "structure_after_r2SCAN": {"cell_angstrom": [10.5, 10.5, 30.0], "elements": "Si O Si Si Si O O O O Si O O Si O O O O O Si O O Si O O Si Si O Si O Si O O O O Si O O Si O Si O O O Si Si O Si Si Si O Si O O O Si O O O O O O O O Si O O O O O Si O O O Hf Hf Hf Hf Hf Hf O Hf O Hf O O O O O Hf Hf O O O O Hf O O O Hf O O O O O Hf O O O O Hf Hf Hf Hf O O O O O O O O Hf O Hf O O O Hf O O O O Hf O O O O Hf O Hf O O Hf O Sn O Te O Sn O O O O Te O O O O Sn O O Sn O O O Te Te O", "tags": "111101100011101111100011001001100010010001111001001111000110010000110111121221211111212122211222211112121211212212112211112112211122112222221222111111111111111111111111", "positions_angstrom": [[8.862, 9.092, 13.307], [8.892, 10.13, 12.046], [4.628, 7.901, 9.983], [0.512, 7.692, 9.938], [8.864, 7.868, 6.537], [10.096, 2.005, 12.018], [0.794, 6.212, 10.559], [5.533, 2.681, 6.874], [7.373, 4.471, 6.234], [2.384, 2.802, 9.09], [2.567, 9.584, 13.059], [9.314, 3.969, 10.518], [5.333, 4.593, 11.972], [10.433, 10.126, 8.765], [3.993, 9.386, 9.836], [8.731, 1.214, 9.955], [9.374, 7.888, 10.103], [3.222, 1.605, 9.864], [7.868, 7.431, 9.54], [9.747, 3.645, 5.585], [7.304, 3.575, 8.678], [9.928, 2.061, 5.966], [1.15, 8.733, 11.019], [10.502, 8.754, 13.469], [4.35, 5.27, 8.994], [6.373, 3.944, 7.385], [1.939, 6.925, 12.767], [0.784, 9.171, 7.753], [3.167, 4.187, 8.875], [0.746, 5.785, 12.137], [5.462, 0.979, 17.139], [6.188, 0.344, 5.856], [8.029, 0.079, 7.701], [1.421, 7.861, 8.438], [0.13, 3.262, 11.146], [2.064, 2.247, 7.626], [4.922, 0.519, 8.208], [5.861, 1.545, 12.127], [10.311, 8.581, 6.616], [8.949, 4.845, 6.367], [3.718, 6.763, 9.074], [3.358, 0.441, 15.457], [6.709, 5.186, 12.506], [8.512, 4.522, 9.237], [4.376, 0.469, 9.694], [1.906, 10.106, 7.07], [2.13, 1.106, 6.493], [8.775, 1.138, 11.569], [5.07, 1.144, 6.708], [5.334, 5.141, 7.726], [3.694, 6.839, 12.83], [4.294, 7.54, 11.527], [5.57, 0.855, 10.695], [7.798, 5.852, 9.785], [7.746, 10.481, 6.095], [3.649, 1.097, 5.91], [9.071, 6.394, 5.862], [5.123, 4.925, 10.389], [5.152, 3.002, 12.237], [9.815, 1.931, 7.594], [0.899, 1.515, 5.495], [4.137, 7.653, 14.127], [9.45, 4.824, 7.924], [9.256, 0.728, 8.533], [8.181, 7.773, 8.022], [7.981, 8.925, 5.655], [4.994, 9.819, 19.138], [7.461, 1.818, 12.205], [8.751, 1.072, 5.378], [1.354, 8.676, 12.619], [6.294, 7.927, 9.824], [1.012, 2.881, 9.881], [1.934, 6.118, 20.762], [7.138, 9.104, 24.058], [10.485, 0.066, 20.369], [8.888, 6.52, 22.96], [5.386, 1.268, 22.957], [3.632, 0.561, 20.146], [5.386, 6.517, 22.961], [1.811, 6.2, 17.107], [7.223, 5.093, 20.305], [2.91, 8.574, 19.908], [8.733, 2.358, 19.004], [7.662, 5.988, 18.462], [1.885, 10.398, 24.428], [8.774, 6.405, 20.827], [0.141, 5.111, 22.48], [1.321, 3.944, 19.466], [0.137, 9.106, 24.059], [1.886, 6.518, 22.964], [0.133, 10.36, 22.475], [0.416, 9.394, 18.763], [8.901, 3.423, 17.146], [3.635, 10.355, 22.473], [0.137, 3.854, 24.061], [7.138, 2.381, 22.669], [1.884, 2.704, 24.485], [5.474, 6.154, 20.693], [8.653, 7.843, 18.987], [8.2, 8.877, 17.426], [1.81, 0.939, 20.877], [8.888, 7.955, 24.486], [1.982, 9.15, 16.816], [5.386, 10.396, 24.43], [7.024, 10.274, 20.249], [0.138, 7.636, 22.669], [9.068, 3.973, 20.161], [1.075, 4.199, 12.101], [8.885, 10.397, 24.434], [4.741, 7.744, 19.531], [8.888, 1.268, 22.959], [3.637, 9.104, 24.058], [0.082, 5.367, 20.308], [1.886, 7.958, 24.488], [6.718, 8.289, 19.768], [5.549, 9.414, 15.734], [7.139, 10.354, 22.474], [3.636, 7.63, 22.672], [8.902, 9.253, 20.404], [10.53, 1.44, 18.853], [7.611, 6.683, 15.481], [0.908, 0.376, 17.294], [0.136, 2.388, 22.666], [7.384, 10.336, 16.336], [3.82, 5.246, 18.619], [7.138, 7.631, 22.67], [8.884, 5.146, 24.431], [4.082, 9.898, 17.185], [8.802, 1.23, 20.812], [2.264, 4.462, 15.134], [5.387, 2.704, 24.483], [3.633, 5.103, 22.478], [1.765, 7.86, 18.36], [5.882, 4.24, 16.743], [7.134, 5.105, 22.475], [3.636, 2.381, 22.67], [5.385, 5.146, 24.433], [3.635, 3.853, 24.061], [8.888, 2.705, 24.487], [1.884, 1.27, 22.956], [5.489, 0.999, 20.902], [5.387, 7.955, 24.484], [7.137, 3.852, 24.059], [1.886, 5.147, 24.44], [4.275, 9.682, 14.156], [9.51, 0.769, 16.515], [9.109, 2.44, 15.402], [3.561, 3.21, 16.792], [5.333, 2.755, 17.934], [5.328, 0.532, 13.243], [4.064, 5.279, 12.794], [2.775, 0.594, 18.261], [6.772, 3.378, 19.258], [3.051, 4.326, 20.139], [8.262, 9.759, 14.62], [9.956, 5.975, 13.0], [10.487, 6.823, 18.891], [7.385, 1.788, 15.498], [8.069, 6.021, 13.662], [7.548, 0.776, 18.578], [1.25, 1.984, 15.982], [7.625, 5.089, 16.625], [8.001, 7.819, 12.821], [8.333, 4.291, 14.82], [4.059, 7.797, 17.692], [2.796, 2.536, 15.129], [3.358, 5.379, 16.511], [3.978, 2.566, 19.441]]}, "run_times": ["melt and quench of 2 cells with the learned potential PET-MAD, 64 runs (168 atoms): 2,907 to 5,144 s each on 4 vCPUs (AMD EPYC).", "r²SCAN relaxation, 128 runs (168 atoms): 144 to 926 s each on 16 vCPUs (AMD EPYC, Intel Xeon).", "HSE06 single point, 4 runs (168 atoms): 432 to 620 s each on 16 vCPUs (AMD EPYC)."]}